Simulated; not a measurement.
{"formula": "Ru2TiSi", "space_group": "Fm-3m", "property": "the formation energy and the cohesive energy", "method": {"name": "the RPA on formation and cohesion, starting from the crystal as relaxed in r²SCAN", "program": "VASP 6.6.1", "as_run": ["VASP calculated the energy by the RPA, with exact exchange, on r²SCAN's orbitals, for the structure that r²SCAN relaxed, and moved no atom."], "by_quantity": ["formation energy: RPA; from hcp Ti", "cohesive energy: RPA"], "in_general": "Exact exchange plus correlation in the random-phase approximation (RPA), on r²SCAN's orbitals, for the relaxed crystal, its elements and most free atoms, without vibrations. It takes metals and magnets. In our tests it missed 41 measured formation enthalpies by 0.05 eV per atom on average, and r²SCAN by 0.07. Twelve light insulators' cohesive energies were 0.1 to 0.4 eV per atom below the measurements in Goldzak et al. (2022). VASP gives the exchange and correlation energies. In a second check, our DFT code repeats them for the crystal and most elements, but no free atom. Our own scripts combine and extrapolate runs with several cutoffs, k-meshes, boxes and frozen cores.", "caveats": ["The error is judged from the changes with the k-mesh and from tests against a second program. The cohesive energy's error also has an allowance for the free atoms, which is largest, and partly a guess, for an open d shell. Both errors leave out the RPA's own error.", "The RPA's orbitals, r²SCAN's and not PBEsol's, were chosen here partly because they matched measured energies and volumes slightly better, in tests that may have included this crystal."]}, "notes": ["VASP calculated the energy by the RPA, with exact exchange, on r²SCAN's orbitals, for the structure that r²SCAN relaxed, and moved no atom.", "The exact exchange has a correction for the frozen outer core of Si, from separate runs with and without those shells in the valence.", "The error is judged from the changes with the k-mesh and from tests against a second program. The cohesive energy's error also has an allowance for the free atoms, which is largest, and partly a guess, for an open d shell. Both errors leave out the RPA's own error. Between two forms of one formula the elements cancel, which usually leaves an error of 0.01 to 0.025 eV per atom. The calculations went as far as 125 k-points for Ru₂TiSi, with reduced cutoffs on the finest mesh."], "values": {"formation_energy_by_the_RPA_in_eV_per_atom": "-0.89 (from hcp Ti)", "cohesive_energy_by_the_RPA_in_eV_per_atom": 6.44}, "structure": {"cell": {"a": 5.96}, "sites": [["Ru", "8c", 0.25, 0.25, 0.25], ["Ti", "4a", 0, 0, 0], ["Si", "4b", 0.5, 0.5, 0.5]], "relaxed_in": "r²SCAN", "starting_structure": "a calculated one from the Materials Cloud three-dimensional crystals database, as copied in the data set Massive Atomic Diversity"}, "notes_on_the_results": {"notes": ["Formation energy by the RPA: −0.89 ± 0.03 eV per atom, from hcp Ru (space group P6_3/mmc), hcp Ti (space group P6_3/mmc) and Si (space group Fd-3m), whose energies were found beforehand. Solid Ru, Ti and Si are as r²SCAN+rVV10 relaxed them.", "r²SCAN itself gives a formation energy of −0.968 eV per atom, from ω-Ti (space group P6/mmm, lower in r²SCAN than its usual form).", "Cohesive energy by the RPA: 6.44 ± 0.20 eV per atom, from free atoms, without zero-point motion. For comparison, it gives 6.6 ± 0.3 for hcp Ru, 4.6 ± 0.6 for hcp Ti and 4.46 for Si, in eV per atom.", "r²SCAN itself gives a cohesive energy of 6.45 eV per atom. On the same structure as the RPA, exact exchange alone gives 0.8 eV per atom."], "on_the_method": {"uncertainty_of_the_calculation": {"formation energy": "0.03 eV per atom", "cohesive energy": "0.2 eV per atom"}}}, "run_times": {"this_calculation": ["Choice of k-meshes: 1 s on 4 vCPUs (AMD EPYC).", "VASP, r²SCAN ground state (4 atoms, 18×18×18 k-mesh): 96 s on 16 vCPUs (AMD EPYC).", "VASP, RPA@r²SCAN total energy with its ground state (4 atoms, 3×3×3 k-mesh, 460 eV cutoff, all bands, 307 eV response cutoff): 6.7 min on 16 vCPUs (AMD EPYC).", "VASP, EXX@r²SCAN energy with its ground state, 2 runs (4 atoms, 3×3×3 k-mesh): 30 to 31 s each on 16 vCPUs.", "VASP, RPA@r²SCAN total energy at reduced cutoffs with its ground state, 3 runs (4 atoms, 380 eV cutoff, bands to 220 eV, 150 eV response cutoff): from 75 s (3×3×3 k-mesh) to 6.7 min (5×5×5 k-mesh) on 16 vCPUs (Intel Xeon), summing to 11 min.", "Together these used 5.5 vCPU-hours."]}}